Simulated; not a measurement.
{"formula": "V4OF11", "space_group": "P1", "property": "effective masses", "method": {"name": "r²SCAN+U without spin–orbit coupling or phonons, as the bare bands' conductivity masses, averaged over each edge's carriers at 300 K", "program": "The DFT code and BoltzTraP2 26.3.1"}, "notes": ["A carrier's mass is the harmonic mean over directions.", "The distance to the next band is the least at one k-point, among the states within 0.1 eV of the edge.", "A density-of-states mass is that of one band with both spins which would hold as many carriers.", "The moments are held in their order, which a real crystal may have lost at 300 K. Another order, even of nearly the same energy, can halve or double a heavy mass.", "Values are capped at 50 mₑ. A heavier mass is only rough, and the interpolation's noise can make it far too light.", "The calculated cell is nearly 2 copies of a smaller one. That folds the bands, so the next band can be the same one, brought from another wavevector.", "These masses can depend strongly on the U, and with the same U two codes differed by a quarter in one of our tests. Real carriers in such a crystal may hop as small polarons, which are left out.", "The remaining notes are on the crystal's structure and ground state.", "In our tests on five chlorides and bromides, the gap in r²SCAN with a U was up to 1.5 eV too narrow. We have tested no fluoride, whose gap may be several eV too narrow.", "r²SCAN+U can choose the wrong magnetic order, or give one to a crystal that really has none."], "caution": "Some of these results are doubtful; see the notes after them.", "structure": {"cell": {"a": 5.091, "b": 5.315, "c": 8.866, "alpha": 73.92, "beta": 90.13, "gamma": 61.97}, "sites": [["V", "1a", 0, 0, 0], ["V", "1a", 0.2309, 0.4731, 0.7569], ["V", "1a", 0.4855, 0.9817, 0.499], ["V", "1a", 0.739, 0.4852, 0.2492], ["O", "1a", 0.1377, 0.2233, 0.9256], ["F", "1a", 0.1796, 0.2208, 0.3182], ["F", "1a", 0.2154, 0.7208, 0.8818], ["F", "1a", 0.2434, 0.2377, 0.6271], ["F", "1a", 0.2955, 0.7344, 0.1842], ["F", "1a", 0.3201, 0.724, 0.5735], ["F", "1a", 0.6537, 0.2205, 0.8275], ["F", "1a", 0.6703, 0.2296, 0.4288], ["F", "1a", 0.7368, 0.7207, 0.376], ["F", "1a", 0.7437, 0.2311, 0.128], ["F", "1a", 0.8066, 0.7365, 0.0716], ["F", "1a", 0.8075, 0.7402, 0.6792]], "relaxed_in": "r²SCAN+U (U = 1 eV on V)", "starting_structure": "a calculated one from the Materials Project"}, "values": {"electron_mass_mₑ": "over 50", "electron_masses_by_direction_mₑ": {"at 20° from the normal to the ac plane": "over 50", "at 11° from [111]": "over 50", "at 11° from [10−1]": "over 50"}, "electron_density_of_states_mass_mₑ": 19, "effective_density_of_conduction_states_at_300_K_per_cm3": 2.1e+21, "distance_to_the_next_conduction_band_of_its_spin_eV": 0.09, "distance_to_the_conduction_bottom_of_the_other_spin_eV": 1.12, "hole_mass_mₑ": 17, "hole_masses_by_direction_mₑ": {"at 9° from b": 10, "at 29° from [10−1]": 19, "at 11° from [1−11]": 35}, "hole_density_of_states_mass_mₑ": 12, "effective_density_of_valence_states_at_300_K_per_cm3": 9.9e+20, "distance_to_the_next_valence_band_of_its_spin_eV": 0.02, "distance_to_the_valence_top_of_the_other_spin_eV": "over 3"}, "ground_state": {"method": "r²SCAN+U", "program": "dft", "energy_above_hull_meV_per_atom": 0, "magnetic_order": "ferromagnetic"}, "notes_on_the_results": {"notes": ["Electrons: 82 mₑ at 20° from the normal to the ac plane, 110 at 11° from [111] and 150 at 11° from [10−1], with a harmonic mean of 110. Their density-of-states mass, that of one band with both spins which would hold as many carriers as all their valleys do, is 18.9 mₑ. At the edge's own wavevector, the next band of its spin lies 0.22 eV higher. Among the states within 0.1 eV of the edge, that vertical distance falls to about 0.09 eV. The other spin's edge lies about 1.12 eV higher.", "Holes: 10.1 mₑ at 9° from b, 19.2 at 29° from [10−1] and 34.7 at 11° from [1−11], with a harmonic mean of 16.7. Their density-of-states mass, that of one band with both spins which would hold as many carriers as all their valleys do, is 11.6 mₑ. At the edge's own wavevector, the next band of its spin lies 0.14 eV lower. Among the states within 0.1 eV of the edge, that vertical distance falls to about 0.02 eV. The other spin's edge lies about 3.01 eV lower.", "The gap of these bands, 1.37 eV, is well under HSE06's, 2.92, but HSE06 can overstate the gaps of such compounds, so either may be the nearer."], "on_the_method": {"known_error": "We have no test on magnets or on bands as narrow as its electrons' and holes', whose masses depend strongly on the functional and the U, and whose real carriers often hop as small polarons."}}, "run_times": {"this_property": ["r²SCAN+U single point with band energies, 6 runs (16 atoms, 224 k-points, spin-polarised): from 37 s (bands at 1 k-point) to 91 s (bands at 320 k-points) on 16 vCPUs (AMD EPYC), summing to 6.4 min.", "BoltzTraP2, band interpolation and Boltzmann transport (16 atoms, 11 bands, 427 irreducible k-points): 10 s on 4 vCPUs (AMD EPYC).", "Together these used 1.7 vCPU-hours."]}}